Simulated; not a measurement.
{"formula": "BaLa2ZnS5", "space_group": "I4/mcm", "property": "phonon spectrum", "method": {"name": "harmonic phonons by finite displacements in r²SCAN", "program": "The DFT code for the forces and phonopy 4.13 for the interpolation, with our own scripts for the force constants and sums", "known_error": "In our tests of r²SCAN on insulators without moments, the highest optical frequency at Γ, without any longitudinal shift, was typically 1.3% from the measured one (91 crystals) and the entropy at 298 K 1.2% (62), with nine in ten within about 6 and 4%, but one soft polar mode was 30% too low."}, "notes": ["The force constants are from frozen waves at 4 distinct wavevectors, on a superlattice that is at least 16 Å across.", "The LO–TO splitting is from Born charges and ε∞ found by perturbation theory with r²SCAN.", "The optical frequencies at Γ are without the shift of the longitudinal modes.", "The sums over the modes are given whether or not the crystal survives to each temperature, and leave out anharmonicity and thermal expansion.", "An instability between the calculated wavevectors could be missed, as could a weak one to a uniform strain.", "The Debye temperature is that of a Debye spectrum with the same mean frequency, and can lie far from the usual one, which rests on the sound waves.", "The dispersion's lines are in the reciprocal axes of the conventional cell, and run from Γ up to the wave that doubles the primitive cell. A point with * is interpolated, which is least sure for the lowest branches, and can make a real mode imaginary. At ζ = 0 the longitudinal modes have their shift for that direction.", "Wavevectors q are in the reciprocal axes of the conventional cell.", "The remaining notes are on the crystal's structure and ground state.", "The gap in r²SCAN is typically 20 to 30% too narrow, by our tests."], "values": {"has_imaginary_modes": false, "highest_frequency_cm-1": 388, "optical_frequencies_at_gamma_cm-1": [63, 63, 63, 74, 74, 74, 74, 75, 77, 88, 98, 98, 101, 118, 118, 118, 122, 122, 122, 124, 124, 131, 131, 146, 147, 147, 147, 155, 155, 156, 158, 164, 177, 177, 187, 189, 205, 206, 206, 213, 215, 240, 240, 310, 310, 341, 341, 353, 364, 368, 372], "highest_longitudinal_frequency_at_gamma_cm-1": 388, "frequencies_at_zone_boundary_cm-1": {"q = (1/2, 0, 1/2)": [50, 50, 58, 58, 69, 69, 76, 76, 79, 79, 82, 82, 90, 90, 97, 97, 111, 111, 112, 112, 118, 118, 125, 125, 139, 139, 142, 142, 145, 145, 160, 160, 165, 165, 175, 175, 182, 182, 197, 197, 211, 211, 230, 230, 242, 242, 310, 310, 345, 345, 362, 362, 376, 376], "q = (0, 0, 1)": [51, 51, 61, 61, 65, 69, 69, 73, 75, 82, 84, 84, 87, 95, 95, 99, 104, 104, 117, 120, 120, 127, 129, 129, 134, 135, 139, 139, 147, 156, 156, 161, 164, 165, 179, 184, 185, 185, 193, 194, 206, 206, 206, 230, 245, 245, 310, 310, 340, 340, 347, 377, 382, 384], "q = (1/2, 1/2, 0)": [58, 58, 59, 61, 62, 67, 67, 71, 75, 77, 81, 81, 82, 101, 107, 109, 112, 112, 113, 114, 117, 118, 119, 122, 127, 138, 140, 141, 151, 154, 154, 156, 167, 170, 173, 177, 180, 182, 187, 198, 209, 222, 223, 224, 243, 257, 310, 310, 339, 339, 351, 368, 370, 385]}, "dispersion_cm-1": {"(ζ, 0, 0)": {"ζ = 0": [0, 0, 0, 63, 63, 63, 73, 74, 74, 74, 75, 77, 88, 98, 98, 101, 118, 118, 118, 122, 122, 123, 124, 124, 131, 146, 147, 147, 147, 153, 155, 156, 158, 164, 177, 177, 185, 187, 189, 205, 206, 213, 215, 240, 240, 255, 311, 311, 341, 353, 364, 364, 368, 372], "ζ = 1/2*": [47, 50, 57, 65, 66, 69, 74, 78, 78, 79, 82, 85, 90, 90, 98, 98, 103, 108, 112, 115, 115, 121, 124, 133, 136, 138, 141, 141, 150, 150, 151, 162, 162, 164, 180, 180, 182, 183, 190, 198, 205, 216, 227, 232, 235, 250, 310, 310, 346, 349, 350, 369, 370, 379], "ζ = 1": [51, 51, 61, 61, 65, 69, 69, 73, 75, 82, 84, 84, 87, 95, 95, 99, 104, 104, 117, 120, 120, 127, 129, 129, 134, 135, 139, 139, 147, 156, 156, 161, 164, 165, 179, 184, 185, 185, 193, 194, 206, 206, 206, 230, 245, 245, 310, 310, 340, 340, 347, 377, 382, 384]}, "(ζ, ζ, 0)": {"ζ = 0": [0, 0, 0, 63, 63, 63, 73, 74, 74, 74, 75, 77, 88, 98, 98, 101, 118, 118, 118, 122, 122, 123, 124, 124, 131, 146, 147, 147, 147, 153, 155, 156, 158, 164, 177, 177, 185, 187, 189, 205, 206, 213, 215, 240, 240, 255, 311, 311, 341, 353, 364, 364, 368, 372], "ζ = 1/4*": [34, 37, 60, 61, 63, 64, 69, 72, 77, 78, 82, 85, 90, 92, 94, 108, 109, 112, 114, 118, 118, 120, 123, 126, 129, 133, 134, 147, 150, 152, 155, 161, 171, 171, 174, 177, 181, 185, 188, 205, 210, 213, 216, 233, 241, 257, 310, 310, 341, 350, 352, 366, 370, 380], "ζ = 1/2": [58, 58, 59, 61, 62, 67, 67, 71, 75, 77, 81, 81, 82, 101, 107, 109, 112, 112, 113, 114, 117, 118, 119, 122, 127, 138, 140, 141, 151, 154, 154, 156, 167, 170, 173, 177, 180, 182, 187, 198, 209, 222, 223, 224, 243, 257, 310, 310, 339, 339, 351, 368, 370, 385]}, "(0, 0, ζ)": {"ζ = 0": [0, 0, 0, 63, 63, 63, 73, 73, 74, 74, 75, 86, 88, 98, 98, 101, 118, 118, 118, 122, 122, 122, 124, 124, 131, 131, 147, 147, 147, 150, 155, 155, 156, 164, 177, 177, 185, 189, 205, 206, 206, 213, 215, 225, 240, 240, 311, 311, 341, 341, 364, 368, 372, 388], "ζ = 1/2*": [32, 32, 56, 64, 66, 66, 68, 68, 75, 79, 79, 85, 87, 90, 98, 98, 110, 110, 122, 123, 123, 123, 127, 129, 129, 133, 144, 146, 146, 151, 151, 156, 164, 170, 176, 182, 182, 182, 201, 206, 206, 206, 210, 228, 243, 243, 310, 310, 341, 341, 353, 374, 378, 386], "ζ = 1": [51, 51, 61, 61, 65, 69, 69, 73, 75, 82, 84, 84, 87, 95, 95, 99, 104, 104, 117, 120, 120, 127, 129, 129, 134, 135, 139, 139, 147, 156, 156, 161, 164, 165, 179, 184, 185, 185, 193, 194, 206, 206, 206, 230, 245, 245, 310, 310, 340, 340, 347, 377, 382, 384]}}, "density_of_states": {"bin_width_cm-1": 20, "percent_of_modes": [0, 1, 5, 13, 9, 11, 10, 10, 8, 7, 5, 4, 3, 0, 0, 4, 0, 5, 5, 1]}, "mean_frequency_cm-1": 165, "mean_frequency_by_element_cm-1": {"Ba": 71, "La": 108, "Zn": 158, "S": 207}, "debye_temperature_of_the_mean_frequency_K": 316, "widest_gap_cm-1": 53, "branch_groups": [{"branches": 46, "range_cm-1": [0, 257], "kinetic_energy_percent": {"S": 50, "La": 26, "Ba": 13, "Zn": 11}}, {"branches": 2, "range_cm-1": [310, 311], "kinetic_energy_percent": {"S": 88, "Zn": 11}}, {"branches": 6, "range_cm-1": [339, 388], "kinetic_energy_percent": {"S": 90}}], "zero_point_energy_meV_per_atom": 30.6, "vibrational_free_energy_meV_per_atom": {"50 K": 30, "100 K": 25, "200 K": 5, "298 K": -27, "600 K": -167, "1000 K": -411}, "vibrational_entropy_J_per_K_mol_atoms": {"50 K": 4.3, "100 K": 12.9, "200 K": 26.3, "298 K": 35.3, "600 K": 52.2, "1000 K": 64.8}, "isochoric_heat_capacity_J_per_K_mol_atoms": {"50 K": 8.4, "100 K": 16.3, "200 K": 21.8, "298 K": 23.4, "600 K": 24.5, "1000 K": 24.8}, "isochoric_specific_heat_at_298_K_J_per_g_K": 0.328, "mean_on_site_force_constant_N_per_m": {"Ba": 45, "La": 114, "Zn": 121, "S": 96}, "rms_displacement_along_one_axis_at_298_K_Å": {"Ba": 0.113, "La": 0.087, "Zn": 0.096, "S": 0.104}, "rms_displacement_along_one_axis_at_0_K_Å": {"Ba": 0.043, "La": 0.036, "Zn": 0.045, "S": 0.056}, "rms_displacement_by_axis_at_298_K_Å": {"Ba": {"c": 0.113, "perpendicular to c": 0.113}, "La": {"c": 0.093, "perpendicular to c": 0.084}, "Zn": {"c": 0.079, "perpendicular to c": 0.103}, "S": {"c": 0.101, "perpendicular to c": 0.106}}}, "structure": {"cell": {"a": 8.009, "c": 13.671}, "sites": [["Ba", "4a", 0, 0, 0.25], ["La", "8h", 0.1632, 0.6632, 0], ["Zn", "4b", 0, 0.5, 0.25], ["S", "4c", 0, 0, 0], ["S", "16l", 0.1495, 0.6495, 0.3633]], "relaxed_in": "r²SCAN", "starting_structure": "a measured one from the Crystallography Open Database"}, "ground_state": {"method": "r²SCAN", "program": "dft", "energy_above_hull_meV_per_atom": 0, "magnetic_order": "none"}, "notes_on_the_results": {"notes": ["The zone's boundary is listed only where a wave doubles the cell. The softest mode there has 46% of its kinetic energy on Ba, 32% on La and 13% on S. Ba moves furthest."]}, "run_times": {"this_property": ["r²SCAN single point (18 atoms, 4×4×4 k-mesh): 21 s on 4 vCPUs (AMD EPYC).", "r²SCAN single point, 41 runs: from 14 s (18 atoms, 4×4×4 k-mesh) to 41 s (36 atoms, 32 k-points) on 16 vCPUs (AMD EPYC), summing to 21 min.", "r²SCAN DFPT permittivity and Born charges with their ground state (18 atoms, 32 k-points, further k-points of its own for the field's response): 27 s on 16 vCPUs (AMD EPYC).", "phonopy, phonon spectrum and thermal properties from given force constants (18 atoms): 4 s on 4 vCPUs (AMD EPYC).", "phonopy, phonon density of states from given force constants (18 atoms): 2 s on 4 vCPUs (AMD EPYC).", "phonopy, phonon dispersion from given force constants (18 atoms): 2 s on 4 vCPUs (AMD EPYC).", "Together these used 5.7 vCPU-hours."]}}